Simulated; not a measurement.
{"formula": "Zn2Si2AsP3", "space_group": "C2", "property": "point defect", "of": {"defect": "O on As's site"}, "method": {"name": "HSE06 supercell at one k-point, with the atoms held where r²SCAN left them after a search in PBEsol, and corrected for its size", "program": "VASP 6.6.1, with our DFT code for the band gap and the permittivities, and pydefect 0.10.1 for the correction", "known_error": "Twenty donors' levels were 0.13 eV from measured ones on average, but the eight deeper than 0.1 eV were 0.3 off and the worst 1.2."}, "notes": ["Charges from +1 to −1 were calculated, in a supercell of 48 atoms whose images lie 10.1 Å apart. There, at one k-point, VASP relaxed nine defect structures with PBEsol, and then, with r²SCAN, the best at each charge that the defect held. A relaxation stops, often at its first step in the second functional, once it is predicted to gain under 4 meV more in the first or 8 meV in the second, and that gain is counted. One that runs out of steps may have up to 50 meV left. The size correction (after Kumagai and Oba) uses a static permittivity of 11.5 to 11.6 by axis.", "Only the nearest neighbours are listed, so longer bonds may be left out.", "The remaining notes are on the crystal's structure and ground state.", "The gap in r²SCAN is typically 20 to 30% too narrow, by our tests."], "structure": {"cell": {"a": 11.867, "b": 5.424, "c": 5.443, "beta": 116.99}, "sites": [["Zn", "4c", 0.1287, 0, 0.8704], ["Si", "4c", 0.1269, 0.5136, 0.3824], ["As", "2a", 0, 0.2698, 0], ["P", "2b", 0, 0.7427, 0.5], ["P", "4c", 0.2499, 0.7595, 0.268]], "relaxed_in": "r²SCAN", "starting_structure": "a calculated one from the Materials Project"}, "values": {"host_band_gap_eV": 1.9, "stable_charges": [1, -1], "transition_levels": [{"charges": "+1/-1", "above_valence_band_eV": 1.51, "below_conduction_band_eV": 0.39}]}, "ground_state": {"method": "r²SCAN", "program": "our DFT code", "energy_above_hull_meV_per_atom": 4, "magnetic_order": "none"}, "notes_on_the_results": {"notes": ["VASP then ran HSE06 on three of the defect's structures and on the perfect cell, with the atoms held. Those are the states that were stable in r²SCAN or might become so, and the hybrid hasn't tested any other charge. The valence-band top is the perfect cell's highest level, moved by r²SCAN's step from its k-point to the true top, and the gap of 1.9 eV is HSE06's by our DFT code.", "As the Fermi level rises through the gap, the defect's charge goes from +1 to −1. (+1/−1) lies 1.51 eV above the valence-band top and 0.39 eV below the conduction-band bottom. It takes more than one electron at once (negative U), and there the charge 0 lies 0.25 eV higher.", "Counting from the valence-band top, the study from r²SCAN's energies, in the same gap, has (+1/−1) at 1.47 eV.", "At a charge of +1, it has 2 Si at 1.71 Å, where As had 2 Si at 2.35 Å and 2 Zn at 2.44 Å, and lies 0.8 Å off the site. At a charge of −1, it has 1 Si at 1.64 Å and 2 Zn at 2.06 to 2.20 Å, where As had 2 Si at 2.35 Å and 2 Zn at 2.44 Å, and lies 0.9 Å off the site."]}, "run_times": {"this_property": ["Our DFT code, r²SCAN single point (8 atoms, 60 k-points): 5 s on 4 vCPUs (Intel Xeon).", "Our DFT code, HSE06 single point with band energies (8 atoms, 5×5×5 k-mesh, bands at 3 k-points): 59 s on 16 vCPUs (Intel Xeon).", "Our DFT code, r²SCAN single point with band energies (8 atoms, 128 k-points, bands at 4 k-points): 8 s on 4 vCPUs (Intel Xeon).", "Our DFT code, r²SCAN DFPT Γ-point phonons, permittivity and Born charges with their ground state (8 atoms, 128 k-points, 320-point k-mesh for the field's response in a reduced basis): 3.0 min on 16 vCPUs (Intel Xeon).", "pydefect, finite-size charge corrections, 13 runs: 2 to 3 s each on 4 vCPUs, summing to 27 s.", "Its runs, timed or not, include those on the perfect crystal, and the semilocal search for the defect's structures."]}}